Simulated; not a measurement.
{"formula": "GaAl2N3", "space_group": "Cm", "property": "point defect", "of": {"defect": "Ga on Al's site", "site": ["Al", "2a", 0.3866, 0, 0.2773]}, "method": {"name": "r²SCAN supercell at one k-point, searched from several starting structures in PBEsol, corrected for its size, and set against HSE06's band edges", "program": "VASP 6.6.1, with our DFT code for the band edges and the permittivity, and pydefect 0.10.1 for the correction", "known_error": "This sort of defect wasn't checked systematically, but donors' levels deeper than 0.1 eV were 0.4 eV from measured ones on average, and anion vacancies' 0.6 eV; formation energies were 0.5 eV off for Schottky and Frenkel pairs, nearly all in halides, and a like calculation of neutral oxygen vacancies was 0.8 eV off."}, "notes": ["N₂ is taken as no richer than at 1000 K and 1 bar, and all else is at 0 K.", "An electron that might trap itself beside it wasn't sought. Only the nearest neighbours are listed, so longer bonds may be left out. HSE06 often makes so wide a gap too narrow, by a few tenths of an eV or, in the widest, by over 2 eV, so levels may lie further from one edge or both than is given, and one just inside the true gap may be missed. The edges' error also passes into the formation energies of charged states, and of those with a shallow or localised carrier.", "The remaining notes are on the crystal's structure and ground state.", "The gap in r²SCAN is typically 20 to 30% too narrow, by our tests."], "structure": {"cell": {"a": 11.475, "b": 3.131, "c": 7.414, "beta": 104.81}, "sites": [["Ga", "2a", 0, 0, 0], ["Ga", "2a", 0.3325, 0, 0.6641], ["Al", "2a", 0.0556, 0, 0.6086], ["Al", "2a", 0.3866, 0, 0.2773], ["Al", "2a", 0.6655, 0, 0.3325], ["Al", "2a", 0.7208, 0, 0.945], ["N", "2a", 0.1281, 0, 0.8691], ["N", "2a", 0.1785, 0, 0.4785], ["N", "2a", 0.4621, 0, 0.5367], ["N", "2a", 0.5144, 0, 0.1574], ["N", "2a", 0.7913, 0, 0.2067], ["N", "2a", 0.8451, 0, 0.8202]], "relaxed_in": "r²SCAN", "starting_structure": "a calculated one from the Materials Project"}, "values": {"host_band_gap_eV": 4.68, "stable_charges": [0], "transition_levels": [], "formation_energy_with_fermi_level_at_valence_band_top_eV": {"0": 0.05}, "formation_energy_with_fermi_level_in_mid_gap_eV": 0.05, "growth_for_these_energies": {"favours_the_defect": "most", "chemical_potentials_from_elements_at_0_K_eV": {"Ga": 0.0, "Al": -1.96}, "in_equilibrium_with": ["the phases into which the crystal would decompose, in its place", "solid GaN from the Materials Project"]}}, "ground_state": {"method": "r²SCAN", "program": "our DFT code", "energy_above_hull_meV_per_atom": 6, "magnetic_order": "none"}, "notes_on_the_results": {"notes": ["Charges from +2 to −2 were calculated, in a supercell of 96 atoms whose images lie 9.7 Å apart. There, at one mean-value k-point, away from Γ, VASP relaxed 15 defect structures with PBEsol, and then, with r²SCAN, the best at each charge that the defect held. A relaxation stops, often at its first step in the second functional, once it is predicted to gain under 4 meV more in the first or 8 meV in the second, and that gain is counted. One that runs out of steps may have up to 50 meV left. The size correction (after Kumagai and Oba) uses a static permittivity of 8.3 to 9.5 by axis. Of three sites it is on the one that is lowest at a charge of 0, by 0.03 and 0.07 eV in PBEsol. Its other charges were started only there, and on another site its levels may differ. Of the four sites that Al has, only three were calculated.", "Aligned by the mean electrostatic potential, HSE06's valence-band top lies 0.63 eV below r²SCAN's, and its conduction-band bottom 0.16 eV above r²SCAN's, whose gap is 3.89 eV with the supercell's settings. Unless it is said below, a deep level stays put while those edges move, so its depth changes by that edge's shift.", "The defect is neutral at every Fermi level, with no level in the gap.", "At a charge of 0, it has 4 N at 1.95 Å, where Al had 4 N at 1.90 Å.", "These energies put the crystal 6 meV per atom above its competing phases of other formulas, which is within the functional's error, so it is taken as level with them, which narrows the chemical potentials' range or fixes them."]}, "run_times": {"this_property": ["Our DFT code, r²SCAN single point (12 atoms, 81 k-points): 15 s on 4 vCPUs (AMD EPYC 7R13).", "Our DFT code, HSE06 single point (12 atoms, 48 k-points): 28 s on 16 vCPUs (AMD EPYC).", "Our DFT code, r²SCAN single point with band energies (12 atoms, 162 k-points, bands at 4 k-points): 13 s on 4 vCPUs (AMD EPYC).", "Our DFT code, r²SCAN DFPT Γ-point phonons, permittivity and Born charges with their ground state (12 atoms, 81 k-points, further k-points of its own for the field's response): 54 s on 4 vCPUs (Intel Xeon 6975P-C).", "pydefect, finite-size charge corrections, 13 runs: 2 to 4 s each on 4 vCPUs (AMD EPYC), summing to 35 s.", "Its runs, timed or not, include those on the perfect crystal, and any on an element, but not those behind its hull of competing phases."]}}